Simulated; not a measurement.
{"formula": "SrMoO4", "space_group": "P2_1/c", "property": "point defect", "of": {"defect": "Mo on Sr's site"}, "method": {"name": "r²SCAN supercell at one k-point, searched from several starting structures in PBEsol, corrected for its size, and set against HSE06's band edges", "program": "VASP 6.6.1, with our DFT code for the band edges and the permittivity, and pydefect 0.10.1 for the correction"}, "notes": ["Charges from +4 to −2 were calculated, in a supercell of 72 atoms whose images lie 10.3 Å apart. There, at one mean-value k-point, away from Γ, VASP relaxed 31 defect structures with PBEsol, and then, with r²SCAN, the best at each charge that the defect held. A relaxation stops, often at its first step in the second functional, once it is predicted to gain under 4 meV more in the first or 8 meV in the second, and that gain is counted. One that runs out of steps may have up to 50 meV left. The size correction (after Kumagai and Oba) uses a static permittivity of 7.6 to 11.5 by axis.", "Each charge's spin was chosen at a k-point that splits degenerate levels, and in PBEsol unless another came close there, so a higher one may be the true one. Only the nearest neighbours are listed, so longer bonds may be left out.", "The remaining notes are on the crystal's structure and ground state.", "In a wide-gap oxide of Ti, V, Nb, Ta, Mo or W, the gap in r²SCAN is typically 0 to 15% below the measured edge of absorption, by our tests."], "caution": "Some of these results are doubtful; see the notes after them.", "values": {"stable_charges": null, "transition_levels": null, "formation_energy_with_fermi_level_at_valence_band_top_eV": null, "formation_energy_with_fermi_level_in_mid_gap_eV": null}, "structure": {"cell": {"a": 7.088, "b": 7.521, "c": 8.726, "beta": 126.66}, "sites": [["Sr", "4e", 0.1727, 0.1522, 0.2731], ["Mo", "4e", 0.3152, 0.6653, 0.1965], ["O", "4e", 0.1239, 0.6498, 0.6116], ["O", "4e", 0.1845, 0.0025, 0.7486], ["O", "4e", 0.3373, 0.6043, 0.0128], ["O", "4e", 0.392, 0.2188, 0.113]], "relaxed_in": "r²SCAN", "starting_structure": "a guess, made by putting other elements into another crystal's structure, and relaxing or resizing it with learned potentials"}, "ground_state": {"method": "r²SCAN", "program": "our DFT code", "energy_above_hull_meV_per_atom": 53, "magnetic_order": "none"}, "notes_on_the_results": {"notes": ["The band edges are HSE06's, by our DFT code, 5.7 eV apart. Aligned by the mean electrostatic potential, HSE06's valence-band top lies 0.71 eV below r²SCAN's, and its conduction-band bottom 0.40 eV above r²SCAN's, whose gap is 4.64 eV with the supercell's settings. Unless it is said below, a deep level stays put while those edges move, so its depth changes by that edge's shift.", "The defect's levels aren't settled, since at a charge of +4 and +2 the whole cell rearranged. Started from the same rearrangement, the perfect supercell gains nothing that matters in PBEsol, so the rearrangement is the defect's own, and reaches too far for this cell.", "The study goes on without counting those runs of the defect, so none of the numbers below is settled. That leaves no calculated state at a charge of +4, though one there may be stable. It may lie far lower, so any formation energy below may be far too high, and any charge beyond those that were calculated is a guess. As the Fermi level rises through the gap, the defect's charge goes from +3 to +1, then 0, then −1, then −2. (+3/+1) lies 2.72 eV above the valence-band top and 3.02 eV below the conduction-band bottom. It takes more than one electron at once (negative U), and there the charge +2 lies 0.33 eV higher. (+1/0) lies 3.92 eV above the valence-band top and 1.82 eV below the conduction-band bottom. (0/−1) lies 4.77 eV above the valence-band top and 0.98 eV below the conduction-band bottom. (−1/−2) lies 5.25 eV above the valence-band top and 0.50 eV below the conduction-band bottom.", "At a charge of +3, with one unpaired electron and 84% of the atoms' spin on one Mo, it has 7 O at 1.92 to 2.19 Å, where Sr had 8 O at 2.56 to 2.82 Å (of which 1 O is now 3.23 Å away), and lies 0.6 Å off the site, and one O atom has moved 1.5 Å towards the defect's site. At a charge of +1, with one unpaired electron and 78% of the atoms' spin on one Mo, it has 6 O at 2.02 to 2.15 Å, where Sr had 8 O at 2.56 to 2.82 Å (of which 2 O are now 3.25 to 4.02 Å away), and lies 1.0 Å off the site, and 4 O atoms have moved 0.7 to 0.9 Å off their sites. At a charge of 0, with two unpaired electrons and 79% of the atoms' spin on one Mo, it has 6 O at 2.04 to 2.46 Å, where Sr had 8 O at 2.56 to 2.82 Å (of which 2 O are now 3.35 to 4.03 Å away), and lies 1.0 Å off the site, and 3 O atoms have moved 0.7 to 1.0 Å off their sites. At a charge of −1, with one unpaired electron and 74% of the atoms' spin on one Mo, it has 5 O at 1.99 to 2.14 Å, where Sr had 8 O at 2.56 to 2.82 Å (of which 3 O are now 3.36 to 3.93 Å away), and lies 1.2 Å off the site, and one O atom has moved 1.2 Å off its site. At a charge of −2, with two unpaired electrons and 82% of the atoms' spin on one Mo, it has 4 O at 2.05 to 2.14 Å, where Sr had 8 O at 2.56 to 2.82 Å (of which 4 O are now 3.32 to 4.58 Å away), and lies 1.7 Å off the site, and 2 O atoms have moved 0.6 to 0.8 Å off their sites.", "Formation energy, not settled: 2.69 eV with the Fermi level in mid-gap (−5.63 eV at the valence-band top and 2.26 eV at the conduction-band bottom), under the conditions of growth that favour the defect most, with chemical potentials, counted from the elements at 0 K, of −0.68 eV for Mo and −4.33 eV for Sr, in equilibrium with solid MoO₂ from the Materials Project. Under the conditions that favour it least, it costs 5.35 eV more. Where the energy is below zero, the defect would form until it had moved the Fermi level.", "At a charge of +2 the defect can capture a hole from the valence-band top, which frees 3.05 eV. Its luminescence isn't settled, since its levels aren't, so these numbers are only for information. The atoms then move, by 4.8 amu^½ Å in mass-weighted distance, and give 0.88 eV to phonons, so the emission peaks at 2.17 eV. Of that relaxation, 0.50 eV is the correction for the cell's size, mostly for the ions' polarisation beyond it. The motion and its forces are only those within the cell. By the forces that set off that motion, the phonons' mean energy is 71 meV, and so the Huang–Rhys factor is 13. That makes the band 0.59 eV wide at half its height in the cold, and 0.63 eV at 300 K. The two states' parabolas cross 1.3 eV up, which is the classical barrier to capture without light. Any error in HSE06's gap passes into these energies. This capture is at the level (+3/+2), 3.05 eV above the valence-band top and 2.69 eV below the conduction-band bottom. That isn't among the levels above, since the state at a charge of +2 misses being stable by 0.33 eV where it comes nearest. In that state, it has 7 O at 1.96 to 2.23 Å, where Sr had 8 O at 2.56 to 2.82 Å (of which 1 O is now 3.16 Å away), and lies 0.6 Å off the site, and one O atom has moved 1.5 Å towards the defect's site.", "At a charge of +4, +3, +2 and −2 at least one starting structure didn't settle, or rearranged the whole cell, and is left out. Where Mo has a partly filled d or f shell, its levels are less sure, since r²SCAN misplaces such a shell.", "These further numbers aren't settled. States at a charge of +4 and +2 aren't counted, since the whole cell rearranged. If they are counted, then by r²SCAN's own states, at +4, +3, +2, +1, 0, −1 and −2, (+4/+2) lies 2.19 eV above the valence-band top, and (+2/+1) lies 1.96 eV below the conduction-band bottom. The formation energy in mid-gap is then 1.77 eV, under the conditions of growth that favour the defect most.", "The remaining notes are on the crystal's structure and ground state.", "The crystal lies 53 meV per atom above another structure of this formula, one from the Materials Project in space group I4_1/a."], "on_the_method": {"known_error": "This sort of defect wasn't checked systematically, but donors' levels deeper than 0.1 eV were 0.4 eV from measured ones on average, and anion vacancies' 0.6 eV; formation energies were 0.5 eV off for Schottky and Frenkel pairs, nearly all in halides, and a like calculation of neutral oxygen vacancies was 0.8 eV off."}}, "run_times": {"this_property": ["Our DFT code, r²SCAN single point (24 atoms, 30 k-points): 12 s on 4 vCPUs (AMD EPYC).", "Our DFT code, HSE06 single point with band energies (24 atoms, 20 k-points, bands at 5 k-points): 2.6 min on 16 vCPUs (AMD EPYC).", "Our DFT code, r²SCAN single point with band energies (24 atoms, 48 k-points, bands at 4 k-points): 15 s on 4 vCPUs (AMD EPYC).", "Our DFT code, r²SCAN DFPT Γ-point phonons, permittivity and Born charges with their ground state (24 atoms, 30 k-points, further k-points of its own for the field's response): 71 s on 16 vCPUs (AMD EPYC).", "pydefect, finite-size charge corrections, 34 runs: 2 to 3 s each on 4 vCPUs, summing to 75 s.", "Its runs, timed or not, include those on the perfect crystal, and any on an element, but not those behind its hull of competing phases."]}}